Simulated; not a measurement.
{"property": "binding of a point defect to a dislocation", "host": "Si", "host_structure": "diamond-cubic", "dislocation": "perfect screw dislocation", "burgers_vector": "1/2⟨110⟩, 3.85 Å long", "line": "⟨110⟩", "form": "glide set, reconstructed with a double period, which in r²SCAN lies 0.08 eV/Å above the lowest form found", "defect": "interstitial La", "series": ["Interstitials at the perfect screw dislocation (glide set) in Si, by defect", "Interstitial La at the dislocations of Si, by dislocation", "Interstitial La at the perfect screw dislocation (glide set) in diamond-cubic elements, by host"], "definition": "The defect's energy in the perfect crystal less that at its best place found at the core, each over the same cell without it, so that a positive value means attraction. The defect is defined by the atoms added and removed, and may take any shape. The main value has the Fermi level at the middle of each method's own gap, and on each side the charge that HSE06 makes stable there, among those found. The cores' own bands keep their filling.", "cell": "A periodic cell of 576 atoms, 15.4 Å long along the line, has two straight dislocations of opposite sign. Each lies 19 Å from the nearest other, and the cell was strained to cancel its mean stress, except along the line. They were begun undissociated, and the cell is too small for widely split partials. One dislocation takes the defect.", "method": "Plane-wave PAW DFT in our DFT code, at 0 K, with no vibrations or spin–orbit coupling. Every run has a cutoff of 330 eV (the middle of its fade, and below the program's default for many elements) and Gaussian smearing of 0.01 eV. r²SCAN relaxed the structures, at its own lattice. The values in HSE06 and a dielectric-dependent r²SCAN hybrid (8.5% exact exchange, which is 1/ε∞ in r²SCAN) are single points on those. Each supercell's energy follows our DFT code's search for lower electronic states, magnetic ones included. The reference is a perfect supercell of 576 atoms with the same length along the line. Forces are under 0.02 eV/Å, at the k-point (¼, ¼, ¼). Charged cells have Kumagai and Oba's correction, with r²SCAN's static permittivity (a mean of 11.7), and the two cells are aligned by the potential at the atoms farthest from the cores. A charge counts only where our own test finds its carriers bound to the defect, and not spread through the cell or along a core. A carrier that only a hybrid's own relaxation would trap is missed.", "search": "At the core the learned potential PET-MAD made 96 relaxations, from unlike hollows and other places and from random leaps. At each charge of the main search another learned potential relaxed 76 starts. In 176 more in all, the interstitial had changed places with a near atom. DFT relaxed 26 structures: the lowest of those, and at other charges its own lowest. The perfect crystal was searched likewise, with 15 in DFT.", "known_errors": "This kind of calculation missed its small check against measurements. In Si, r²SCAN binds neutral O 44% and neutral B 90% more strongly than measured, and neutral Au 53% more weakly, though measurements average over sites. A weaker check of sites, mostly against images of nitride alloys, passed with 9 of 10: in eight cases in GaN, AlN and diamond (four from one experiment) r²SCAN puts the solute on the observed side of the core, as its size alone would, and in GaN it picks the dislocation that gathers more Al, but not the one that gathers more Mg. Binding energies in other hosts, and the charge levels, are unchecked. In 15 repeats, a cell with 1.8 times the atoms changed r²SCAN's binding by 0.025 eV (3%) on average, and by up to 0.08 eV (20%) for a charged dopant in GaAs. In 5, a longer line changed it by 0.016 eV (1%) on average. In 29 random cases, two searches from different seeds, one twice as wide and neither with exchanges of atoms, gave main values within 0.05 eV in 25. For a vacancy and an interstitial in SiC they differed by 0.6 and 0.7 eV (19 and 66%). In 6 cases the energy at some charge differed by over 0.1 eV, so the other charges and the levels are less sure. On 67 bindings in 14 semiconductors, r²SCAN in VASP differed by 0.024 eV (2%) on average, and at most by 0.18 eV (43%), for Cu in InP. That leaves out five in which VASP ended in another spin state, and those in which it gave no value. In 58 tests of r²SCAN, PBEsol and RPBE on small cells, these settings gave forces within 0.5% of those at 600 eV with the default cores.", "doubts": ["Some of these results are doubtful; see the notes after them."], "charge": {"at_the_core": 1, "in_the_perfect_crystal": 1}, "binding_energy_eV": {"r²SCAN": 3.49, "HSE06": 3.43, "dielectric-dependent r²SCAN hybrid": 3.6}, "agreement": "All find attraction. They span 0.17 eV, or 5% of their mean size.", "by_charge": {"+3": {"r²SCAN at the core": "leaves holes in a band", "r²SCAN in the perfect crystal": "10 Si at 2.67–2.92 Å, 0.0 μB, and metastable, as freeing carriers to a band gains 0.32 eV"}, "+2": {"r²SCAN at the core": "10 Si at 2.90–3.22 Å, 1.0 μB, but not stable while the clean core is neutral, so the core itself may hold these carriers", "r²SCAN in the perfect crystal": "10 Si at 2.84–3.50 Å, 1.0 μB, and metastable, as freeing carriers to a band gains 0.17 eV"}, "+1": {"r²SCAN at the core": "10 Si at 2.82–3.41 Å, 0.0 μB", "r²SCAN in the perfect crystal": "10 Si at 2.91–3.52 Å, 0.0 μB", "binding_eV": {"r²SCAN": 3.49, "HSE06": 3.43}}, "0": {"r²SCAN at the core": "10 Si at 2.81–3.38 Å, 1.0 μB", "r²SCAN in the perfect crystal": "8 Si at 2.84–3.13 Å, 1.0 μB", "binding_eV": {"r²SCAN": 3.5, "HSE06": 3.37}}, "−1": {"r²SCAN at the core": "11 Si at 2.81–3.50 Å, 0.0 μB", "r²SCAN in the perfect crystal": "8 Si at 2.80–3.13 Å, 0.0 μB", "binding_eV": {"r²SCAN": 3.65, "HSE06": 3.46}}}, "charge_levels": {"about": "Transitions between the charges that count, in eV above the perfect crystal's valence edge, so with no shallow, hydrogen-like ones. HSE06 has only the charges that r²SCAN makes stable in or near its gap, at the core or in the crystal. The core's are given only within the window in which the clean core stays neutral, as judged by the clean array's bands and by opening a bond to trap two carriers.", "r²SCAN": {"crystal's_gap": 0.77, "in_the_perfect_crystal": {"+1/0": 0.43, "0/−1": 0.7}, "window": [0.21, 0.57], "at_the_core": {"+1/0": 0.43}, "binding_eV_with_the_Fermi_level_at_the_window's_ends": [3.49, 3.51]}, "HSE06": {"crystal's_gap": 1.15, "in_the_perfect_crystal": {"+3/+1": 0.13, "+1/0": 0.67, "0/−1": 1.0}, "window": [0.22, 0.95], "at_the_core": {"+1/0": 0.73, "0/−1": 0.9}, "binding_eV_with_the_Fermi_level_at_the_window's_ends": [3.46, 3.41]}}, "by_place": {"about": "r²SCAN's binding at each unlike place that it relaxed, with the charge +1 there and in the perfect crystal.", "columns": ["x from the core's middle (Å)", "y", "the clean site's volume (% over the crystal's)", "nearest atoms", "binding (eV)"], "rows": [[0.4, 0.8, 3.8, "10 Si at 2.82–3.41 Å", 3.49], [0.4, 0.6, 3.8, "12 Si at 3.02–3.61 Å", 3.49], [-0.9, 0.6, 4.7, "10 Si at 2.86–3.26 Å", 3.47], [1.6, 1.8, 2.0, "12 Si at 2.81–3.50 Å", 3.42], [1.5, 3.6, 1.9, "10 Si at 2.85–3.35 Å", 3.42], [2.8, 2.7, 1.7, "10 Si at 2.87–3.38 Å", 3.31]]}, "structures_in_r²SCAN": {"about": "Of the main states. Atoms are given in Å from the guest, with z along the line, and at the core y normal to {111}. The crystal's nearest neighbours are 2.36 Å apart. An interstitial's clean site is the six nearest atoms of the clean cell. A Löwdin charge depends on its basis, and suits only a comparison of the two places.", "clean_core": {"period_ang": 7.7, "in_7.70_ang_of_line": {"rings_of_3_4_5_or_7_atoms": {"5": 4, "7": 8}, "atoms_without_their_four_usual_neighbours": {}}, "shortest_and_longest_bonds_ang": {"Si–Si": [2.29, 2.52]}, "least_and_greatest_bond_angle_deg": [92, 126]}, "at_the_core": {"ang_from_the_core's_middle": 0.9, "clean_site's_Voronoi_volume_percent_over_the_crystal's": 3.8, "electron's_potential_energy_at_the_clean_site_over_the_far_atoms'_eV": -0.12, "nearest_atoms": "10 Si at 2.82–3.41 Å", "host_atoms_that_moved_over_0.3_bonds": 2, "Lowdin_charge_e": 0.48, "moment_added_to_the_cell_muB": 0.0, "charge_correction_eV": 0.08, "atoms": ["La 0.00 0.00 0.00", "Si 0.51 -1.54 -2.30", "Si -1.18 2.12 1.67", "Si 0.41 -1.64 2.58", "Si -1.31 -0.15 2.79", "Si 2.52 -0.42 -1.80", "Si 1.06 2.77 0.98", "Si 2.29 1.91 -1.21", "Si -1.22 -0.24 -3.04", "Si 2.41 -0.47 2.22", "Si -1.09 2.06 -2.49", "Si -2.21 2.74 -0.40", "Si 3.49 -1.25 0.17", "Si 0.20 -3.60 1.32", "Si -3.19 -1.13 -1.87", "Si 2.26 1.89 2.73", "Si -3.34 -1.15 2.18", "Si 1.13 2.72 -3.02"]}, "in_the_perfect_crystal": {"nearest_atoms": "10 Si at 2.91–3.52 Å", "host_atoms_that_moved_over_0.3_bonds": 2, "Lowdin_charge_e": 0.6, "moment_added_to_the_cell_muB": 0.0, "charge_correction_eV": 0.08, "atoms": ["La 0.00 0.00 0.00", "Si 0.46 2.87 0.22", "Si 0.45 -2.87 0.24", "Si -1.90 -2.24 0.24", "Si -0.71 2.22 -1.82", "Si -0.67 2.10 2.23", "Si 1.61 -2.08 -1.74", "Si 1.58 -2.00 2.19", "Si 2.71 2.00 0.23", "Si -2.86 1.20 -1.67", "Si -2.85 -1.20 -1.69", "Si -2.85 1.18 2.14", "Si -2.85 -1.20 2.16", "Si 0.45 -1.18 -3.59", "Si 0.47 1.20 -3.60"]}}, "notes_on_the_results": {"doubts": ["With the guest taken out again, the dislocation relaxed up to 0.67 eV below the clean cell in r²SCAN. In every method such a fall is taken off the binding of each state whose core has changed in that way, which the main one's hasn't. A state that is only about halfway there is unsure by the whole fall, and a level includes any difference between its two charges' falls."]}, "run_times": ["r²SCAN relaxation of the host alone in the dipole's cell, with a search for lower electronic states, in our DFT code (576 atoms): 301 s on 32 vCPUs (AMD EPYC).", "a search of a defect's sites and shapes, with the learned potential PET-MAD, 2 runs (576 atoms): 256 to 567 s each on 16 vCPUs (AMD EPYC, Intel Xeon).", "r²SCAN relaxation of the defect in the dipole's cell, with a search for lower electronic states, in our DFT code, 26 runs (577 atoms): 27 to 185 s each on one H100.", "relaxations with a learned potential, and not DFT, 19 runs (577 atoms): 7 to 25 s each on one shared H100.", "r²SCAN relaxation of the host after the guest has left, in the dipole's cell, with a search for lower electronic states, in our DFT code, 10 runs (576 atoms): 27 to 34 s each on one H100.", "HSE06 single point of the defect in the dipole's cell, with a search for lower electronic states, in our DFT code, 4 runs (577 atoms): 50 to 58 s each on one H100.", "HSE06 single point of the host alone in the dipole's cell, with a search for lower electronic states, in our DFT code (576 atoms): 44 s on one H200.", "r²SCAN relaxation of carriers that the clean core traps, in the dipole's cell, with a search for lower electronic states, in our DFT code, 2 runs (576 atoms): 362 to 719 s each on 32 vCPUs (AMD EPYC).", "dielectric-dependent r²SCAN hybrid single point of the defect in the dipole's cell, with a search for lower electronic states, in our DFT code (577 atoms): 61 s on one H100.", "dielectric-dependent r²SCAN hybrid single point of the host alone in the dipole's cell, with a search for lower electronic states, in our DFT code (576 atoms): 59 s on one H200.", "r²SCAN relaxation of the host alone in the perfect supercell, with a search for lower electronic states, in our DFT code (576 atoms): 321 s on 32 vCPUs (AMD EPYC).", "r²SCAN relaxation of the defect in the perfect supercell, with a search for lower electronic states, in our DFT code, 14 runs (577 atoms): 369 to 3,440 s each on 32 vCPUs (AMD EPYC, Intel Xeon).", "r²SCAN relaxation of the defect in the perfect supercell, with a search for lower electronic states, in our DFT code (577 atoms): 47 s on one H100.", "HSE06 single point of the defect in the perfect supercell, with a search for lower electronic states, in our DFT code, 4 runs (577 atoms): 48 to 51 s each on one H100.", "HSE06 single point of the host alone in the perfect supercell, with a search for lower electronic states, in our DFT code (576 atoms): 47 s on one H100.", "dielectric-dependent r²SCAN hybrid single point of the defect in the perfect supercell, with a search for lower electronic states, in our DFT code (577 atoms): 61 s on one H100.", "dielectric-dependent r²SCAN hybrid single point of the host alone in the perfect supercell, with a search for lower electronic states, in our DFT code (576 atoms): 56 s on one H200."]}